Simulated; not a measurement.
{"series": "on α-cristobalite SiO₂(101) with 4.9 single silanols per nm²: first MoCl₅ binds at O–H and loses Cl as HCl; and in this step H₂O replaces the grafted group's Cl with OH, releasing HCl, with or without a helper, whose own adsorption counts in energies from the gas", "what_changes": "the helping molecule", "about": "These values are gathered from the members' own records, and the series may have further members that aren't given here. A pair of members is compared in the methods that have both. The methods disagree on it if two put it in opposite orders, each by more than any stated margin, and it's otherwise too close to tell if one is within that margin. Signs are counted likewise. A percentage is null where the mean size is within the margin. Agreement between methods doesn't show that they're right.", "quantities": [{"quantity": "the barrier from the lowest earlier minimum on the surface to the saddle, in eV", "methods_and_checks": ["Plane-wave PAW DFT on slabs in the DFT code, with no zero-point terms. A learned potential proposed the structures, r²SCAN+rVV10 converged them, and any other method is a single point on those. This sort of step missed our check against measurements. Against 4 measured apparent activation energies, of silanes with silica's OH and of water with Al–CH₃, with zero-point terms added, r²SCAN+rVV10 was off by 0.27 eV on average (31% of their mean size), and too low in 2. On the same structures the error was 0.26 eV (30%) in HSE06-D3(BJ), 0.28 eV (33%) in rev-vdW-DF2, 0.48 eV (56%) in RPBE. Of 5 differences over 0.3 eV between those cases, r²SCAN+rVV10 had the right sign in 3, and was off by 0.45 eV (55%) on average. One reference was measured in supercritical CO₂, and one is our slope through two measured rates. No barrier of a metal precursor, or on a nitride, was checked. As a rough test of energies, one molecule's ligand exchanges in r²SCAN+rVV10 released this share of a whole cycle's measured heat, which includes the film's condensation: 72% for Al₂O₃. RPBE has no dispersion term, so can put a state that dispersion binds, as it does a large adsorbed molecule, far too high. The methods' agreement is therefore also counted without it. A value “on a cluster” is a hybrid's on the slab, corrected to the named method on a cluster that is cut from it, and so isn't independent of that hybrid's."], "members": [{"member": "none", "note": "Its own record lists a doubt.", "r²SCAN+rVV10": 1.02, "CCSD(T) on a cluster": 1.12, "HSE06-D3(BJ)": 1.01, "rev-vdW-DF2": 0.93, "RPBE": 0.86, "ωB97M-V on a cluster": 1.07}, {"member": "one H₂O from the gas, which passes the proton on", "note": "Its own record lists a doubt. Its barrier is out of a deeper well, in which a bond has already changed. Its saddle is very loose, or another motion's.", "r²SCAN+rVV10": 0.89, "CCSD(T) on a cluster": 0.76, "HSE06-D3(BJ)": 0.93, "rev-vdW-DF2": 0.86, "RPBE": 0.84, "ωB97M-V on a cluster": 0.83}], "agreement": {"margin": 0.03, "all methods but CCSD(T) on a cluster and RPBE and ωB97M-V on a cluster": {"on_each_member's_sign": {"agree": 2, "disagree": 0}, "on_each_pair's_order": {"agree": 1, "disagree": 0}}, "all methods": {"on_each_member's_sign": {"agree": 2, "disagree": 0}, "on_each_pair's_order": {"agree": 0, "disagree": 0, "too_close_to_tell": 1}}, "HSE06-D3(BJ) against r²SCAN+rVV10": {"on_each_member's_sign": {"agree": 2, "disagree": 0}, "on_each_pair's_order": {"agree": 1, "disagree": 0}, "mean_difference": 0.015, "mean_absolute_difference_as_percent_of_the_mean_size": 2.6, "mean_absolute_difference_in_changes_between_members_as_percent_of_their_mean_size": 38.5}, "rev-vdW-DF2 against r²SCAN+rVV10": {"on_each_member's_sign": {"agree": 2, "disagree": 0}, "on_each_pair's_order": {"agree": 1, "disagree": 0}, "mean_difference": -0.06, "mean_absolute_difference_as_percent_of_the_mean_size": 6.3, "mean_absolute_difference_in_changes_between_members_as_percent_of_their_mean_size": 46.2}, "CCSD(T) on a cluster against r²SCAN+rVV10": {"on_each_member's_sign": {"agree": 2, "disagree": 0}, "on_each_pair's_order": {"agree": 1, "disagree": 0}, "mean_difference": -0.015, "mean_absolute_difference_as_percent_of_the_mean_size": 12.0, "mean_absolute_difference_in_changes_between_members_as_percent_of_their_mean_size": 176.9}, "RPBE against r²SCAN+rVV10": {"on_each_member's_sign": {"agree": 2, "disagree": 0}, "on_each_pair's_order": {"agree": 0, "disagree": 0, "too_close_to_tell": 1}, "mean_difference": -0.105, "mean_absolute_difference_as_percent_of_the_mean_size": 11.0, "mean_absolute_difference_in_changes_between_members_as_percent_of_their_mean_size": 84.6}, "ωB97M-V on a cluster against r²SCAN+rVV10": {"on_each_member's_sign": {"agree": 2, "disagree": 0}, "on_each_pair's_order": {"agree": 1, "disagree": 0}, "mean_difference": -0.005, "mean_absolute_difference_as_percent_of_the_mean_size": 5.8, "mean_absolute_difference_in_changes_between_members_as_percent_of_their_mean_size": 84.6}}}, {"quantity": "the largest rise on the whole way from the reactants to the products, any desorption included, in eV", "methods_and_checks": ["Plane-wave PAW DFT on slabs in the DFT code, with no zero-point terms. A learned potential proposed the structures, r²SCAN+rVV10 converged them, and any other method is a single point on those. This sort of step missed our check against measurements. Against 4 measured apparent activation energies, of silanes with silica's OH and of water with Al–CH₃, with zero-point terms added, r²SCAN+rVV10 was off by 0.27 eV on average (31% of their mean size), and too low in 2. On the same structures the error was 0.26 eV (30%) in HSE06-D3(BJ), 0.28 eV (33%) in rev-vdW-DF2, 0.48 eV (56%) in RPBE. Of 5 differences over 0.3 eV between those cases, r²SCAN+rVV10 had the right sign in 3, and was off by 0.45 eV (55%) on average. One reference was measured in supercritical CO₂, and one is our slope through two measured rates. No barrier of a metal precursor, or on a nitride, was checked. As a rough test of energies, one molecule's ligand exchanges in r²SCAN+rVV10 released this share of a whole cycle's measured heat, which includes the film's condensation: 72% for Al₂O₃. RPBE has no dispersion term, so can put a state that dispersion binds, as it does a large adsorbed molecule, far too high. The methods' agreement is therefore also counted without it. A value “on a cluster” is a hybrid's on the slab, corrected to the named method on a cluster that is cut from it, and so isn't independent of that hybrid's."], "members": [{"member": "none", "note": "Its own record lists a doubt.", "r²SCAN+rVV10": 1.3, "CCSD(T) on a cluster": 1.16, "HSE06-D3(BJ)": 1.19, "rev-vdW-DF2": 1.18, "RPBE": 0.86, "ωB97M-V on a cluster": 1.14}, {"member": "one H₂O from the gas, which passes the proton on", "note": "Its own record lists a doubt. Its barrier is out of a deeper well, in which a bond has already changed.", "r²SCAN+rVV10": 1.79, "CCSD(T) on a cluster": 1.54, "HSE06-D3(BJ)": 1.66, "rev-vdW-DF2": 1.59, "RPBE": 0.84, "ωB97M-V on a cluster": 1.6}], "agreement": {"margin": 0.03, "all methods but CCSD(T) on a cluster and RPBE and ωB97M-V on a cluster": {"on_each_member's_sign": {"agree": 2, "disagree": 0}, "on_each_pair's_order": {"agree": 1, "disagree": 0}}, "all methods": {"on_each_member's_sign": {"agree": 2, "disagree": 0}, "on_each_pair's_order": {"agree": 0, "disagree": 0, "too_close_to_tell": 1}}, "HSE06-D3(BJ) against r²SCAN+rVV10": {"on_each_member's_sign": {"agree": 2, "disagree": 0}, "on_each_pair's_order": {"agree": 1, "disagree": 0}, "mean_difference": -0.12, "mean_absolute_difference_as_percent_of_the_mean_size": 7.8, "mean_absolute_difference_in_changes_between_members_as_percent_of_their_mean_size": 4.1}, "rev-vdW-DF2 against r²SCAN+rVV10": {"on_each_member's_sign": {"agree": 2, "disagree": 0}, "on_each_pair's_order": {"agree": 1, "disagree": 0}, "mean_difference": -0.16, "mean_absolute_difference_as_percent_of_the_mean_size": 10.4, "mean_absolute_difference_in_changes_between_members_as_percent_of_their_mean_size": 16.3}, "CCSD(T) on a cluster against r²SCAN+rVV10": {"on_each_member's_sign": {"agree": 2, "disagree": 0}, "on_each_pair's_order": {"agree": 1, "disagree": 0}, "mean_difference": -0.195, "mean_absolute_difference_as_percent_of_the_mean_size": 12.6, "mean_absolute_difference_in_changes_between_members_as_percent_of_their_mean_size": 22.4}, "RPBE against r²SCAN+rVV10": {"on_each_member's_sign": {"agree": 2, "disagree": 0}, "on_each_pair's_order": {"agree": 0, "disagree": 0, "too_close_to_tell": 1}, "mean_difference": -0.695, "mean_absolute_difference_as_percent_of_the_mean_size": 45.0, "mean_absolute_difference_in_changes_between_members_as_percent_of_their_mean_size": 104.1}, "ωB97M-V on a cluster against r²SCAN+rVV10": {"on_each_member's_sign": {"agree": 2, "disagree": 0}, "on_each_pair's_order": {"agree": 1, "disagree": 0}, "mean_difference": -0.175, "mean_absolute_difference_as_percent_of_the_mean_size": 11.3, "mean_absolute_difference_in_changes_between_members_as_percent_of_their_mean_size": 6.1}}}, {"quantity": "the saddle's energy from the gas, in eV", "methods_and_checks": ["Plane-wave PAW DFT on slabs in the DFT code, with no zero-point terms. A learned potential proposed the structures, r²SCAN+rVV10 converged them, and any other method is a single point on those. This sort of step missed our check against measurements. Against 4 measured apparent activation energies, of silanes with silica's OH and of water with Al–CH₃, with zero-point terms added, r²SCAN+rVV10 was off by 0.27 eV on average (31% of their mean size), and too low in 2. On the same structures the error was 0.26 eV (30%) in HSE06-D3(BJ), 0.28 eV (33%) in rev-vdW-DF2, 0.48 eV (56%) in RPBE. Of 5 differences over 0.3 eV between those cases, r²SCAN+rVV10 had the right sign in 3, and was off by 0.45 eV (55%) on average. One reference was measured in supercritical CO₂, and one is our slope through two measured rates. No barrier of a metal precursor, or on a nitride, was checked. As a rough test of energies, one molecule's ligand exchanges in r²SCAN+rVV10 released this share of a whole cycle's measured heat, which includes the film's condensation: 72% for Al₂O₃. RPBE has no dispersion term, so can put a state that dispersion binds, as it does a large adsorbed molecule, far too high. The methods' agreement is therefore also counted without it. A value “on a cluster” is a hybrid's on the slab, corrected to the named method on a cluster that is cut from it, and so isn't independent of that hybrid's."], "members": [{"member": "none", "note": "Its own record lists a doubt.", "r²SCAN+rVV10": -0.12, "CCSD(T) on a cluster": 0.1, "HSE06-D3(BJ)": 0.04, "rev-vdW-DF2": -0.05, "RPBE": 0.48, "ωB97M-V on a cluster": 0.07}, {"member": "one H₂O from the gas, which passes the proton on", "note": "Its own record lists a doubt. Its barrier is out of a deeper well, in which a bond has already changed. Its saddle is very loose, or another motion's.", "r²SCAN+rVV10": -0.81, "CCSD(T) on a cluster": -0.69, "HSE06-D3(BJ)": -0.58, "rev-vdW-DF2": -0.62, "RPBE": 0.29, "ωB97M-V on a cluster": -0.71}], "agreement": {"margin": 0.03, "all methods but CCSD(T) on a cluster and RPBE and ωB97M-V on a cluster": {"on_each_member's_sign": {"agree": 1, "disagree": 1}, "on_each_pair's_order": {"agree": 1, "disagree": 0}}, "all methods": {"on_each_member's_sign": {"agree": 0, "disagree": 2}, "on_each_pair's_order": {"agree": 1, "disagree": 0}}, "HSE06-D3(BJ) against r²SCAN+rVV10": {"on_each_member's_sign": {"agree": 1, "disagree": 1}, "on_each_pair's_order": {"agree": 1, "disagree": 0}, "mean_difference": 0.195, "mean_absolute_difference_as_percent_of_the_mean_size": 41.9, "mean_absolute_difference_in_changes_between_members_as_percent_of_their_mean_size": 10.1}, "rev-vdW-DF2 against r²SCAN+rVV10": {"on_each_member's_sign": {"agree": 2, "disagree": 0}, "on_each_pair's_order": {"agree": 1, "disagree": 0}, "mean_difference": 0.13, "mean_absolute_difference_as_percent_of_the_mean_size": 28.0, "mean_absolute_difference_in_changes_between_members_as_percent_of_their_mean_size": 17.4}, "CCSD(T) on a cluster against r²SCAN+rVV10": {"on_each_member's_sign": {"agree": 1, "disagree": 1}, "on_each_pair's_order": {"agree": 1, "disagree": 0}, "mean_difference": 0.17, "mean_absolute_difference_as_percent_of_the_mean_size": 36.6, "mean_absolute_difference_in_changes_between_members_as_percent_of_their_mean_size": 14.5}, "RPBE against r²SCAN+rVV10": {"on_each_member's_sign": {"agree": 0, "disagree": 2}, "on_each_pair's_order": {"agree": 1, "disagree": 0}, "mean_difference": 0.85, "mean_absolute_difference_as_percent_of_the_mean_size": 182.8, "mean_absolute_difference_in_changes_between_members_as_percent_of_their_mean_size": 72.5}, "ωB97M-V on a cluster against r²SCAN+rVV10": {"on_each_member's_sign": {"agree": 1, "disagree": 1}, "on_each_pair's_order": {"agree": 1, "disagree": 0}, "mean_difference": 0.145, "mean_absolute_difference_as_percent_of_the_mean_size": 31.2, "mean_absolute_difference_in_changes_between_members_as_percent_of_their_mean_size": 13.0}}}, {"quantity": "the adsorption energy, in eV", "methods_and_checks": ["Plane-wave PAW DFT on slabs in the DFT code, with no zero-point terms. A learned potential proposed the structures, r²SCAN+rVV10 converged them, and any other method is a single point on those. This sort of step missed our check against measurements. Against 4 measured apparent activation energies, of silanes with silica's OH and of water with Al–CH₃, with zero-point terms added, r²SCAN+rVV10 was off by 0.27 eV on average (31% of their mean size), and too low in 2. On the same structures the error was 0.26 eV (30%) in HSE06-D3(BJ), 0.28 eV (33%) in rev-vdW-DF2, 0.48 eV (56%) in RPBE. Of 5 differences over 0.3 eV between those cases, r²SCAN+rVV10 had the right sign in 3, and was off by 0.45 eV (55%) on average. One reference was measured in supercritical CO₂, and one is our slope through two measured rates. No barrier of a metal precursor, or on a nitride, was checked. As a rough test of energies, one molecule's ligand exchanges in r²SCAN+rVV10 released this share of a whole cycle's measured heat, which includes the film's condensation: 72% for Al₂O₃. RPBE has no dispersion term, so can put a state that dispersion binds, as it does a large adsorbed molecule, far too high. The methods' agreement is therefore also counted without it. A value “on a cluster” is a hybrid's on the slab, corrected to the named method on a cluster that is cut from it, and so isn't independent of that hybrid's."], "members": [{"member": "none", "note": "Its own record lists a doubt.", "r²SCAN+rVV10": -1.14, "CCSD(T) on a cluster": -1.02, "HSE06-D3(BJ)": -0.98, "rev-vdW-DF2": -0.98, "RPBE": -0.38, "ωB97M-V on a cluster": -1.01}, {"member": "one H₂O from the gas, which passes the proton on", "note": "Its own record lists a doubt. Its barrier is out of a deeper well, in which a bond has already changed.", "r²SCAN+rVV10": -1.52, "CCSD(T) on a cluster": -1.37, "HSE06-D3(BJ)": -1.34, "rev-vdW-DF2": -1.31, "RPBE": -0.55, "ωB97M-V on a cluster": -1.41}], "agreement": {"margin": 0.03, "all methods but CCSD(T) on a cluster and RPBE and ωB97M-V on a cluster": {"on_each_member's_sign": {"agree": 2, "disagree": 0}, "on_each_pair's_order": {"agree": 1, "disagree": 0}}, "all methods": {"on_each_member's_sign": {"agree": 2, "disagree": 0}, "on_each_pair's_order": {"agree": 1, "disagree": 0}}, "HSE06-D3(BJ) against r²SCAN+rVV10": {"on_each_member's_sign": {"agree": 2, "disagree": 0}, "on_each_pair's_order": {"agree": 1, "disagree": 0}, "mean_difference": 0.17, "mean_absolute_difference_as_percent_of_the_mean_size": 12.8, "mean_absolute_difference_in_changes_between_members_as_percent_of_their_mean_size": 5.3}, "rev-vdW-DF2 against r²SCAN+rVV10": {"on_each_member's_sign": {"agree": 2, "disagree": 0}, "on_each_pair's_order": {"agree": 1, "disagree": 0}, "mean_difference": 0.185, "mean_absolute_difference_as_percent_of_the_mean_size": 13.9, "mean_absolute_difference_in_changes_between_members_as_percent_of_their_mean_size": 13.2}, "CCSD(T) on a cluster against r²SCAN+rVV10": {"on_each_member's_sign": {"agree": 2, "disagree": 0}, "on_each_pair's_order": {"agree": 1, "disagree": 0}, "mean_difference": 0.135, "mean_absolute_difference_as_percent_of_the_mean_size": 10.2, "mean_absolute_difference_in_changes_between_members_as_percent_of_their_mean_size": 7.9}, "RPBE against r²SCAN+rVV10": {"on_each_member's_sign": {"agree": 2, "disagree": 0}, "on_each_pair's_order": {"agree": 1, "disagree": 0}, "mean_difference": 0.865, "mean_absolute_difference_as_percent_of_the_mean_size": 65.0, "mean_absolute_difference_in_changes_between_members_as_percent_of_their_mean_size": 55.3}, "ωB97M-V on a cluster against r²SCAN+rVV10": {"on_each_member's_sign": {"agree": 2, "disagree": 0}, "on_each_pair's_order": {"agree": 1, "disagree": 0}, "mean_difference": 0.12, "mean_absolute_difference_as_percent_of_the_mean_size": 9.0, "mean_absolute_difference_in_changes_between_members_as_percent_of_their_mean_size": 5.3}}}, {"quantity": "the reaction energy, in eV", "methods_and_checks": ["Plane-wave PAW DFT on slabs in the DFT code, with no zero-point terms. A learned potential proposed the structures, r²SCAN+rVV10 converged them, and any other method is a single point on those. This sort of step missed our check against measurements. Against 4 measured apparent activation energies, of silanes with silica's OH and of water with Al–CH₃, with zero-point terms added, r²SCAN+rVV10 was off by 0.27 eV on average (31% of their mean size), and too low in 2. On the same structures the error was 0.26 eV (30%) in HSE06-D3(BJ), 0.28 eV (33%) in rev-vdW-DF2, 0.48 eV (56%) in RPBE. Of 5 differences over 0.3 eV between those cases, r²SCAN+rVV10 had the right sign in 3, and was off by 0.45 eV (55%) on average. One reference was measured in supercritical CO₂, and one is our slope through two measured rates. No barrier of a metal precursor, or on a nitride, was checked. As a rough test of energies, one molecule's ligand exchanges in r²SCAN+rVV10 released this share of a whole cycle's measured heat, which includes the film's condensation: 72% for Al₂O₃. RPBE has no dispersion term, so can put a state that dispersion binds, as it does a large adsorbed molecule, far too high. The methods' agreement is therefore also counted without it. A value “on a cluster” is a hybrid's on the slab, corrected to the named method on a cluster that is cut from it, and so isn't independent of that hybrid's."], "members": [{"member": "none", "note": "Its own record lists a doubt.", "r²SCAN+rVV10": -0.02, "HSE06-D3(BJ)": 0.06, "rev-vdW-DF2": 0.03, "RPBE": 0.14}, {"member": "one H₂O from the gas, which passes the proton on", "note": "Its own record lists a doubt. In RPBE another of its products lies lower. Its barrier is out of a deeper well, in which a bond has already changed.", "r²SCAN+rVV10": -0.02, "HSE06-D3(BJ)": 0.06, "rev-vdW-DF2": 0.03, "RPBE": 0.14}], "agreement": {"margin": 0.03, "all methods but RPBE": {"on_each_member's_sign": {"agree": 0, "disagree": 0, "too_close_to_tell": 2}, "on_each_pair's_order": {"agree": 0, "disagree": 0, "too_close_to_tell": 1}}, "all methods": {"on_each_member's_sign": {"agree": 0, "disagree": 0, "too_close_to_tell": 2}, "on_each_pair's_order": {"agree": 0, "disagree": 0, "too_close_to_tell": 1}}, "HSE06-D3(BJ) against r²SCAN+rVV10": {"on_each_member's_sign": {"agree": 0, "disagree": 0, "too_close_to_tell": 2}, "on_each_pair's_order": {"agree": 0, "disagree": 0, "too_close_to_tell": 1}, "mean_difference": 0.08, "mean_absolute_difference_as_percent_of_the_mean_size": null, "mean_absolute_difference_in_changes_between_members_as_percent_of_their_mean_size": null}, "rev-vdW-DF2 against r²SCAN+rVV10": {"on_each_member's_sign": {"agree": 0, "disagree": 0, "too_close_to_tell": 2}, "on_each_pair's_order": {"agree": 0, "disagree": 0, "too_close_to_tell": 1}, "mean_difference": 0.05, "mean_absolute_difference_as_percent_of_the_mean_size": null, "mean_absolute_difference_in_changes_between_members_as_percent_of_their_mean_size": null}, "RPBE against r²SCAN+rVV10": {"on_each_member's_sign": {"agree": 0, "disagree": 0, "too_close_to_tell": 2}, "on_each_pair's_order": {"agree": 0, "disagree": 0, "too_close_to_tell": 1}, "mean_difference": 0.16, "mean_absolute_difference_as_percent_of_the_mean_size": null, "mean_absolute_difference_in_changes_between_members_as_percent_of_their_mean_size": null}}}]}